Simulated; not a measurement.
{"subject": "Diffusion of Ge in place of Si, with one Si vacancy, along the (114)[1-10] symmetric tilt boundary of WSi2 (C11b)", "series": ["Vacancies, alone or with a guest, diffusing along the (114)[1-10] symmetric tilt boundary of WSi2 (C11b), in which the moving element changes", "Diffusion of Ge in place of Si, with one Si vacancy, along grain boundaries of WSi2 (C11b), in which the boundary changes"], "method": "Plane-wave PAW r²SCAN, at a cutoff of 360 eV, with no spin–orbit coupling, zero-point energy, tunnelling or entropy. The periodic cell has 144 sites and one defect, 9.1 Å from its images. Its size is fixed, as are the atoms at its second boundary, 12.0 Å away. The perfect crystal's cell has 81 sites, and meshes that are about as dense. The perfect crystal's lowest form was also relaxed in r²SCAN in a cell of 432 sites. That changes its lowest energy by -0.48 eV in r²SCAN, -0.41 eV in PBEsol and -0.39 eV in RPBE, and the segregation energies count from there. The perfect crystal's barriers are still the smaller cell's. A learned potential proposed the defect's forms and the hops between them, some of several atoms at once, within about 4.5 Å of the boundary. An optimiser of ours then relaxed on r²SCAN's forces the forms that might be lowest, and the forms and saddles of the lowest routes, aiming at 0.03 eV/Å, on 4 k-points and with a Gaussian smearing of 0.25 eV. Those runs had no spin. It passed by those of the host's hops that the potential, corrected by the case's DFT results, put about 0.3 eV or more under their route's top. For some lesser hop it found only a path that stays under the route's top, and no saddle. Hops in which atoms pass from site to site in a ring round the cell, or that take an antisite about half its width from the rest of the defect, were left out. Each relaxed hop was traced from end to end, in steps that move no atom by more than about 1 Å, so a short one may have no points but its ends and its top. No frequencies were calculated. Each energy is a single point on 29 k-points, with a search for lower electronic states, extrapolated from a smearing of 0.15 eV. There the program solves a few k-points and interpolates to the rest, and the search's trials take a coarser mesh. The other methods are such single points on r²SCAN's deciding structures, on 29 k-points, scaled to their own volume of WSi2: PBEsol (330 eV, lengths × 0.9988) and RPBE (330 eV, lengths × 1.011). Lengths, charges and moments are r²SCAN's. A route is a chain of hops that carries Ge on without end, at least partly along the named direction, and its migration barrier is its highest point over that defect's lowest form. A guest and its vacancy or extra atom travel together, within about half the cell's width, so routes on which they part are left out. Of the host's atoms only Si was sent from site to site, so forms and routes with antisites weren't sought, though any that turned up count. They could raise or lower the barrier. Each migration barrier counts from the lowest state in its own cell, so where the boundary binds the mover it can have a higher one than the crystal and still carry more.", "known_errors": "In random cases without a gap, a second search, twice as hard and on another potential, changed the easiest direction's value by 0.03 eV on average (2% of the mean value), and by over 0.1 eV in 4 of 32, and the other direction's by 0.02 eV on average (1% of the mean value), and by over 0.1 eV in 3 of 32. In tests, mostly of metals' grain boundaries, a new search in a cell of about twice the area changed the easiest direction's value by 0.15 eV on average (8% of the mean value), and by over 0.1 eV in 7 of 12, and the other direction's by 0.13 eV on average (6% of the mean value), and by over 0.1 eV in 3 of 11. One ordered boundary or interface at 0 K isn't a real one, which is more disordered and has many routes. In MoSi2 and WSi2 a defect's energy can converge slowly with the cell's size. So a weak binding's sign may differ at a lower coverage. ", "lab_check": "Too few measurements could be compared to pass or fail our migration barriers in conducting compounds. The mean error of r²SCAN was 1.56 eV for 3 loosely measured activation energies of guests in films of TiN (205% of their size, with all of ours too high). Such measurements disagree widely, and a film may have open gaps between its grains.", "clean_boundary": {"method": "r²SCAN", "crystal": "C11b", "disorientation_deg": 81.48, "energy_J_m2": 2.038, "excess_volume_A": 0.17, "work_of_separation_J_m2": 3.56, "roomiest_hole_radius_A": 2.04, "roomiest_hole_radius_in_the_bulk_A": 1.74, "repeat_in_coincidence_cells": 1, "found_by": "A search of 1,028 trials on interatomic potentials, ranked by the learned PET-MAD, varied the grains' slide, the boundary's number of atoms and its repeat, at the crystal's composition. r²SCAN relaxed the lowest candidates, and this is the lowest of those that ended soundly, or the simplest that ties with it. Another form lies within 3% of its energy."}, "in_the_perfect_crystal": [{"defect": "Ge in place of Si, with one Si vacancy", "searched": {"PET-MAD": {"starts": 42, "forms": 11, "paths": 19}, "r²SCAN": {"forms": 3, "paths": 2, "further_tops_looked_at": 1}}, "forms": [{"form": "A", "Ge": {"neighbours_A": {"W": [2.6, 2.6, 2.6, 2.6, 2.77], "Si": [2.71, 2.71, 2.71, 2.71, 3.21, 3.21, 3.21, 3.21]}, "next_atom_beyond_those_A": 3.98, "Voronoi_volume_A3": 15.5, "from_the_nearest_Si_site_A": 0.16, "Bader_charge_e": -0.26}, "emptiest_Si_site_before_it_was_emptied": {"neighbours_A": {"Si": [2.58, 2.63, 2.63, 2.63, 2.63, 3.21, 3.21, 3.21, 3.21], "W": [2.61, 2.61, 2.61, 2.61, 2.61]}, "next_atom_beyond_those_A": 4.12, "Voronoi_volume_A3": 13.4}, "nearest_atom_to_that_site_now_A": 2.42, "Ge_to_that_A": 2.42, "over_the_lowest_form_eV": {"r²SCAN": 0.0}}, {"form": "B", "Ge": {"neighbours_A": {"W": [2.56, 2.6, 2.69, 2.69, 2.82], "Si": [2.59, 2.59, 2.67, 2.76, 3.0, 3.0, 3.34, 3.34]}, "next_atom_beyond_those_A": 4.04, "Voronoi_volume_A3": 15.3, "from_the_nearest_Si_site_A": 0.2, "Bader_charge_e": -0.14}, "emptiest_Si_site_before_it_was_emptied": {"neighbours_A": {"Si": [2.58, 2.63, 2.63, 2.63, 2.63, 3.21, 3.21, 3.21, 3.21], "W": [2.61, 2.61, 2.61, 2.61, 2.61]}, "next_atom_beyond_those_A": 4.12, "Voronoi_volume_A3": 13.4}, "nearest_atom_to_that_site_now_A": 2.43, "Ge_to_that_A": 2.43, "over_the_lowest_form_eV": {"r²SCAN": 0.05}}, {"form": "C", "Ge": {"neighbours_A": {"Si": [2.6, 2.6, 2.61, 2.68, 2.68, 3.21, 3.21, 3.33], "W": [2.62, 2.62, 2.63, 2.67, 2.67]}, "next_atom_beyond_those_A": 3.99, "Voronoi_volume_A3": 13.9, "from_the_nearest_Si_site_A": 0.07, "Bader_charge_e": -0.24}, "emptiest_Si_site_before_it_was_emptied": {"neighbours_A": {"Si": [2.58, 2.63, 2.63, 2.63, 2.63, 3.21, 3.21, 3.21, 3.21], "W": [2.61, 2.61, 2.61, 2.61, 2.61]}, "next_atom_beyond_those_A": 4.12, "Voronoi_volume_A3": 13.4}, "nearest_atom_to_that_site_now_A": 2.44, "Ge_to_that_A": 3.15, "over_the_lowest_form_eV": {"r²SCAN": 0.22}}], "main_hops": [{"hop": 1, "between_forms": ["B", "B"], "atoms_that_move_A": [["Ge", 2.23]], "Ge_at_the_top": {"neighbours_A": {"W": [2.39, 2.39], "Si": [2.63, 2.63, 2.64, 2.64]}, "next_atom_beyond_those_A": 3.23, "Voronoi_volume_A3": 16.9, "Bader_charge_e": -0.02}, "top_over_its_two_ends_eV": {"r²SCAN": [0.54, 0.54]}, "top_over_the_lowest_form_eV": {"r²SCAN": 0.58}}, {"hop": 2, "between_forms": ["C", "B"], "atoms_that_move_A": [["Si", 2.36]], "Si_at_the_top": {"neighbours_A": {"W": [2.37, 2.39], "Si": [2.41, 2.43]}, "next_atom_beyond_those_A": 2.79, "Voronoi_volume_A3": 16.4, "Bader_charge_e": 0.07}, "top_over_its_two_ends_eV": {"r²SCAN": [0.6, 0.77]}, "top_over_the_lowest_form_eV": {"r²SCAN": 0.82}}], "lowest_route_in_any_direction": {"hops_in_a_repeat": 10, "repeat_A": 4.54, "highest_hop": 2, "migration_barrier_eV": {"r²SCAN": 0.82, "PBEsol": 0.82, "RPBE": 0.75}}}], "at_the_boundary": [{"defect": "Ge in place of Si, with one Si vacancy", "searched": {"PET-MAD": {"starts": 292, "forms": 305, "paths": 342}, "r²SCAN": {"forms": 38, "paths": 20, "further_tops_looked_at": 7}}, "forms": [{"form": "A", "Ge": {"height_A": 0.34, "neighbours_A": {"W": [2.67, 2.67, 2.71, 2.78, 3.01, 3.41, 3.43], "Si": [2.81, 2.82, 2.83, 3.19, 3.29, 3.31, 3.31, 3.42]}, "next_atom_beyond_those_A": 3.83, "Voronoi_volume_A3": 17.8, "from_the_nearest_Si_site_A": 1.0, "Bader_charge_e": -0.17}, "emptiest_Si_site_before_it_was_emptied": {"height_A": 0.21, "neighbours_A": {"Si": [2.33, 2.33, 2.53, 2.56, 2.79, 3.0], "W": [2.45, 2.55, 2.67, 2.94]}, "next_atom_beyond_those_A": 3.39, "Voronoi_volume_A3": 13.5}, "nearest_atom_to_that_site_now_A": 1.53, "Ge_to_that_A": 1.53, "over_the_lowest_form_eV": {"r²SCAN": 0.0}}, {"form": "B", "Ge": {"height_A": 0.8, "neighbours_A": {"W": [2.58, 2.64, 2.68, 2.89, 2.93], "Si": [2.69, 2.82, 2.96, 3.13, 3.19]}, "next_atom_beyond_those_A": 3.29, "Voronoi_volume_A3": 17.3, "from_the_nearest_Si_site_A": 0.45, "Bader_charge_e": -0.18}, "emptiest_Si_site_before_it_was_emptied": {"height_A": 0.21, "neighbours_A": {"Si": [2.33, 2.33, 2.53, 2.56, 2.79, 3.0], "W": [2.45, 2.55, 2.67, 2.94]}, "next_atom_beyond_those_A": 3.39, "Voronoi_volume_A3": 13.5}, "nearest_atom_to_that_site_now_A": 1.69, "Ge_to_that_A": 1.91, "host_atoms_well_off_their_sites": 2, "over_the_lowest_form_eV": {"r²SCAN": 0.01}}, {"form": "C", "Ge": {"height_A": 1.26, "neighbours_A": {"Si": [2.46, 2.57, 2.85, 2.91, 2.99, 3.01], "W": [2.46, 2.63, 2.82, 2.84]}, "next_atom_beyond_those_A": 3.26, "Voronoi_volume_A3": 15.9, "from_the_nearest_Si_site_A": 0.65, "Bader_charge_e": -0.1}, "emptiest_Si_site_before_it_was_emptied": {"height_A": 0.65, "neighbours_A": {"Si": [2.38, 2.39, 2.52, 2.53, 2.79, 2.94], "W": [2.49, 2.53, 2.62, 2.76]}, "next_atom_beyond_those_A": 3.34, "Voronoi_volume_A3": 13.3}, "nearest_atom_to_that_site_now_A": 1.75, "Ge_to_that_A": 1.75, "over_the_lowest_form_eV": {"r²SCAN": 0.67}}, {"form": "D", "Ge": {"height_A": 0.64, "neighbours_A": {"Si": [2.41, 2.5, 2.54, 2.56, 2.87, 2.94], "W": [2.55, 2.62, 2.66, 2.74]}, "next_atom_beyond_those_A": 3.33, "Voronoi_volume_A3": 13.9, "from_the_nearest_Si_site_A": 0.06, "Bader_charge_e": -0.3}, "emptiest_Si_site_before_it_was_emptied": {"height_A": 0.21, "neighbours_A": {"Si": [2.33, 2.33, 2.53, 2.56, 2.79, 3.0], "W": [2.45, 2.55, 2.67, 2.94]}, "next_atom_beyond_those_A": 3.39, "Voronoi_volume_A3": 13.5}, "nearest_atom_to_that_site_now_A": 2.01, "Ge_to_that_A": 3.69, "over_the_lowest_form_eV": {"r²SCAN": 0.68}}, {"form": "E", "Ge": {"height_A": 0.17, "neighbours_A": {"W": [2.42, 2.51, 2.72, 3.06], "Si": [2.43, 2.59, 2.84, 2.99, 3.05, 3.08]}, "next_atom_beyond_those_A": 3.45, "Voronoi_volume_A3": 16.2, "from_the_nearest_Si_site_A": 0.48, "Bader_charge_e": -0.18}, "emptiest_Si_site_before_it_was_emptied": {"height_A": 1.59, "neighbours_A": {"Si": [2.33, 2.38, 2.54, 2.66, 2.94], "W": [2.55, 2.56, 2.59, 2.62, 2.71]}, "next_atom_beyond_those_A": 3.19, "Voronoi_volume_A3": 13.1}, "nearest_atom_to_that_site_now_A": 1.86, "Ge_to_that_A": 1.86, "over_the_lowest_form_eV": {"r²SCAN": 0.97}}, {"form": "F", "Ge": {"height_A": 3.01, "neighbours_A": {"Si": [2.6, 2.62, 2.64, 2.74, 2.98, 3.05, 3.29, 3.3], "W": [2.64, 2.64, 2.69, 2.71, 2.74]}, "next_atom_beyond_those_A": 3.71, "Voronoi_volume_A3": 15.3, "from_the_nearest_Si_site_A": 0.14, "Bader_charge_e": -0.19}, "emptiest_Si_site_before_it_was_emptied": {"height_A": 2.6, "neighbours_A": {"Si": [2.56, 2.58, 2.58, 2.62, 2.63], "W": [2.58, 2.6, 2.62, 2.62, 2.64]}, "next_atom_beyond_those_A": 3.16, "Voronoi_volume_A3": 13.3}, "nearest_atom_to_that_site_now_A": 1.84, "Ge_to_that_A": 2.51, "host_atoms_well_off_their_sites": 1, "over_the_lowest_form_eV": {"r²SCAN": 1.51}}, {"form": "G", "Ge": {"height_A": 0.01, "neighbours_A": {"Si": [2.36, 2.37, 2.66, 2.76], "W": [2.5, 2.63, 2.78, 2.91]}, "next_atom_beyond_those_A": 3.18, "Voronoi_volume_A3": 15.4, "from_the_nearest_Si_site_A": 0.25, "Bader_charge_e": -0.26}, "emptiest_Si_site_before_it_was_emptied": {"height_A": 0.65, "neighbours_A": {"Si": [2.38, 2.39, 2.52, 2.53, 2.79, 2.94], "W": [2.49, 2.53, 2.62, 2.76]}, "next_atom_beyond_those_A": 3.34, "Voronoi_volume_A3": 13.3}, "nearest_atom_to_that_site_now_A": 1.81, "Ge_to_that_A": 2.33, "host_atoms_well_off_their_sites": 1, "over_the_lowest_form_eV": {"r²SCAN": 1.53}}, {"form": "H", "Ge": {"height_A": 2.63, "neighbours_A": {"Si": [2.55, 2.6, 2.64, 2.71, 2.99, 3.07], "W": [2.58, 2.66, 2.69, 2.72, 2.81]}, "next_atom_beyond_those_A": 3.29, "Voronoi_volume_A3": 15.4, "from_the_nearest_Si_site_A": 0.23, "Bader_charge_e": -0.17}, "emptiest_Si_site_before_it_was_emptied": {"height_A": 3.08, "neighbours_A": {"Si": [2.55, 2.63, 2.63, 2.63, 2.63, 3.08, 3.19, 3.2, 3.21], "W": [2.57, 2.61, 2.62, 2.65, 2.65]}, "next_atom_beyond_those_A": 4.09, "Voronoi_volume_A3": 13.4}, "nearest_atom_to_that_site_now_A": 2.3, "Ge_to_that_A": 2.4, "over_the_lowest_form_eV": {"r²SCAN": 2.18}}, {"form": "I", "Ge": {"height_A": 2.61, "neighbours_A": {"W": [2.59, 2.63, 2.67, 2.7, 2.71], "Si": [2.59, 2.6, 2.61, 2.64, 2.64]}, "next_atom_beyond_those_A": 3.15, "Voronoi_volume_A3": 13.9, "from_the_nearest_Si_site_A": 0.1, "Bader_charge_e": -0.27}, "emptiest_Si_site_before_it_was_emptied": {"height_A": 4.1, "neighbours_A": {"Si": [2.54, 2.59, 2.59, 2.63, 2.63, 3.19, 3.19, 3.2, 3.27], "W": [2.58, 2.61, 2.61, 2.61, 2.64]}, "next_atom_beyond_those_A": 4.07, "Voronoi_volume_A3": 13.3}, "nearest_atom_to_that_site_now_A": 2.21, "Ge_to_that_A": 3.11, "over_the_lowest_form_eV": {"r²SCAN": 2.29}}], "main_hops": [{"hop": 1, "between_forms": ["C", "D"], "atoms_that_move_A": [["Si", 1.92], ["Ge", 1.7]], "Ge_at_the_top": {"height_A": 0.75, "neighbours_A": {"Si": [2.46, 2.51, 2.62, 2.66, 2.75], "W": [2.59, 2.63, 2.7, 2.91]}, "next_atom_beyond_those_A": 3.15, "Voronoi_volume_A3": 15.1, "Bader_charge_e": -0.23}, "top_over_its_two_ends_eV": {"r²SCAN": [0.52, 0.51]}, "top_over_the_lowest_form_eV": {"r²SCAN": 1.19}}, {"hop": 2, "between_forms": ["G", "E"], "atoms_that_move_A": [["Si", 1.83]], "Si_at_the_top": {"height_A": 1.21, "neighbours_A": {"Si": [2.23, 2.53], "Ge": [2.35], "W": [2.36, 2.39, 2.47]}, "next_atom_beyond_those_A": 2.79, "Voronoi_volume_A3": 13.7, "Bader_charge_e": -0.11}, "top_over_its_two_ends_eV": {"r²SCAN": [0.33, 0.9]}, "top_over_the_lowest_form_eV": {"r²SCAN": 1.87}}, {"hop": 3, "between_forms": ["F", "H"], "atoms_that_move_A": [["Ge", 2.27], ["Si", 0.81]], "Ge_at_the_top": {"height_A": 2.76, "neighbours_A": {"W": [2.42, 2.5], "Si": [2.57, 2.61, 2.67, 2.74, 2.91]}, "next_atom_beyond_those_A": 3.08, "Voronoi_volume_A3": 16.6, "Bader_charge_e": -0.02}, "top_over_its_two_ends_eV": {"r²SCAN": [1.05, 0.38]}, "top_over_the_lowest_form_eV": {"r²SCAN": 2.56}}, {"hop": 4, "between_forms": ["one that isn't listed", "one that isn't listed"], "atoms_that_move_A": [["Si", 2.34]], "Si_at_the_top": {"height_A": 3.89, "neighbours_A": {"W": [2.38, 2.42, 2.8], "Si": [2.39, 2.47, 2.62, 2.82]}, "next_atom_beyond_those_A": 3.19, "Voronoi_volume_A3": 16.0, "Bader_charge_e": 0.07}, "top_over_the_lowest_form_eV": {"r²SCAN": 2.67}}, {"hop": 5, "between_forms": ["H", "I"], "atoms_that_move_A": [["Si", 2.4]], "Si_at_the_top": {"height_A": 3.9, "neighbours_A": {"Si": [2.36, 2.44], "W": [2.39, 2.41]}, "next_atom_beyond_those_A": 2.69, "Voronoi_volume_A3": 16.0, "Bader_charge_e": 0.06}, "top_over_its_two_ends_eV": {"r²SCAN": [0.55, 0.44]}, "top_over_the_lowest_form_eV": {"r²SCAN": 2.73}}], "lowest_route_along_[1-10]": {"hops_in_a_repeat": 12, "repeat_A": {"[1-10]": 4.54, "[22-1]": 0.0}, "highest_hop": 2, "migration_barrier_eV": {"r²SCAN": 1.87, "PBEsol": 1.9, "RPBE": 1.79}}, "lowest_route_along_[22-1]": {"hops_in_a_repeat": 30, "repeat_A": {"[1-10]": 2.27, "[22-1]": 5.99}, "highest_hop": 5, "migration_barrier_eV": {"r²SCAN": 2.73, "PBEsol": 2.8, "RPBE": 2.62}}}], "result": {"in the perfect crystal": {"migration_barrier_eV": {"r²SCAN": 0.82, "PBEsol": 0.82, "RPBE": 0.75}}, "along [1-10]": {"migration_barrier_eV": {"r²SCAN": 1.87, "PBEsol": 1.9, "RPBE": 1.79}}, "along [22-1]": {"migration_barrier_eV": {"r²SCAN": 2.73, "PBEsol": 2.8, "RPBE": 2.62}}, "segregation_energy_eV_negative_if_bound": {"r²SCAN": -2.02, "PBEsol": -2.08, "RPBE": -1.9}, "easiest_top_over_the_lowest_state_in_the_perfect_crystal_eV": {"r²SCAN": -0.15, "PBEsol": -0.18, "RPBE": -0.12}, "easiest_direction_less_the_perfect_crystal_eV": {"r²SCAN": 1.05, "PBEsol": 1.08, "RPBE": 1.04}, "agreement": "The methods agree on the sign. In r²SCAN, PBEsol and RPBE the migration barrier is higher along the boundary. They span 0.04 eV, or 4% of the largest.", "with_the_segregation_energy_counted": {"about": "That difference plus the segregation energy is the change in the activation energy of the flux that this defect carries, while it's dilute and in equilibrium with the perfect crystal. A strongly bound one soon fills its sites, and then gains less. Another defect may carry more.", "easiest_direction_less_the_perfect_crystal_eV": {"r²SCAN": -0.97, "PBEsol": -0.99, "RPBE": -0.87}, "agreement": "The methods agree on the sign. In r²SCAN, PBEsol and RPBE that flux has a lower activation energy along the boundary. They span 0.12 eV, or 12% of the largest."}, "log10_rates": {"about": "The common logarithm of (kT/h) exp(−E/kT), per second, with that migration barrier as E. The prefactor is assumed, and entropies and correlation are left out, so it may be off by a few powers of ten. It's for a defect that is already there.", "at_100_C": {"easiest direction": {"r²SCAN": -12.4, "PBEsol": -12.8, "RPBE": -11.3, "spread": 1.5}, "perfect crystal": {"r²SCAN": 1.8, "PBEsol": 1.8, "RPBE": 2.8, "spread": 1.0}}, "at_400_C": {"easiest direction": {"r²SCAN": -0.9, "PBEsol": -1.1, "RPBE": -0.3, "spread": 0.8}, "perfect crystal": {"r²SCAN": 7.0, "PBEsol": 7.0, "RPBE": 7.5, "spread": 0.5}}}}, "structures": {"of": "Ge in place of Si, with one Si vacancy, at the boundary, relaxed in r²SCAN", "cell_A": [[6.8128, -5.9878, 0.0], [6.8128, 5.9878, 0.0], [0.0, 0.0, 24.0096]], "boundary_at_z_A": 12.0, "symbols": "W W W W W W Si Si Si Si Si Si Si Si Si Si Si Si Si Si Si Si Si Si W W W W W W W W W W W W W W W W W W W W W W W W W W W W W W W W W W W W W W W W W W Si Si Si Si Si Si Si Si Si Si Si Si Si Si Si Si Si Si Si Si Si Si Si Si Si Si Si Si Si Si Si Si Si Si Si Si Si Si Si Si Si Si Si Si Si Si Si Si Si Si Si Si Si Si Si Si Si Si Si Si Si Si Si Si Si Si Si Si Si Si Si Si Si Si Si Si Ge", "lowest_form_A": [[0.14, 4.98, 0.59], [4.12, 0.9, 22.95], [4.68, 4.98, 0.59], [8.66, 0.9, 22.95], [9.22, 4.98, 0.59], [13.2, 0.9, 22.95], [0.85, 2.56, 0.21], [2.73, 1.5, 1.09], [2.54, 4.21, 1.71], [1.9, 0.11, 22.13], [-0.33, 3.46, 22.42], [2.28, 4.47, 23.36], [5.39, 2.56, 0.21], [7.27, 1.5, 1.09], [7.08, 4.21, 1.71], [6.44, 0.11, 22.13], [4.22, 3.46, 22.42], [6.82, 4.47, 23.36], [9.93, 2.56, 0.21], [11.82, 1.5, 1.09], [11.62, 4.21, 1.71], [10.98, 0.11, 22.13], [8.76, 3.46, 22.42], [11.36, 4.47, 23.36], [0.37, 0.75, 2.12], [2.57, 2.48, 3.58], [0.3, 4.19, 5.06], [-1.98, 5.92, 6.54], [2.54, 1.65, 8.06], [0.23, 3.36, 9.48], [-1.95, 5.14, 10.96], [2.24, 0.88, 12.57], [1.99, 5.25, 14.12], [-0.26, 3.48, 15.62], [1.98, 1.78, 17.05], [4.24, 0.06, 18.54], [-0.32, 4.34, 20.04], [1.98, 2.64, 21.5], [4.92, 0.75, 2.12], [7.11, 2.47, 3.58], [4.84, 4.19, 5.07], [2.56, 5.92, 6.55], [7.09, 1.65, 8.03], [4.78, 3.37, 9.52], [2.49, 5.13, 11.02], [6.79, 0.98, 12.52], [6.49, 5.22, 14.1], [4.28, 3.48, 15.58], [6.52, 1.78, 17.05], [8.78, 0.07, 18.54], [4.22, 4.34, 20.03], [6.52, 2.64, 21.5], [9.46, 0.75, 2.12], [11.66, 2.47, 3.57], [9.39, 4.2, 5.06], [7.1, 5.92, 6.54], [11.63, 1.64, 8.04], [9.34, 3.36, 9.47], [7.13, 5.14, 10.98], [11.29, 0.96, 12.57], [11.01, 5.2, 14.12], [8.81, 3.49, 15.58], [11.06, 1.78, 17.06], [13.32, 0.06, 18.53], [8.76, 4.35, 20.03], [11.06, 2.64, 21.5], [0.28, 3.31, 2.6], [0.32, 5.9, 3.08], [2.58, 5.06, 4.11], [0.3, 1.62, 4.56], [2.56, 0.78, 5.59], [2.56, 3.35, 6.06], [0.28, 2.51, 7.07], [0.28, 5.08, 7.53], [2.53, 4.22, 8.58], [0.27, 0.79, 9.0], [0.26, 5.91, 10.03], [2.43, 2.62, 10.61], [0.13, 1.66, 11.39], [-0.15, 1.83, 13.66], [2.03, 2.68, 14.52], [2.0, 0.06, 15.07], [-0.28, 0.92, 16.09], [2.0, 4.35, 16.53], [-0.29, 5.21, 17.55], [-0.29, 2.65, 18.03], [1.96, 3.48, 19.05], [1.96, 0.91, 19.54], [-0.31, 1.76, 20.52], [1.93, 5.21, 20.98], [4.82, 3.31, 2.6], [4.87, 5.9, 3.08], [7.12, 5.06, 4.11], [4.84, 1.62, 4.56], [7.1, 0.77, 5.57], [7.1, 3.35, 6.05], [4.82, 2.52, 7.08], [4.81, 5.08, 7.56], [7.07, 4.24, 8.54], [4.8, 0.8, 8.99], [4.77, 5.88, 10.14], [7.11, 2.56, 10.41], [4.52, 1.57, 11.36], [5.97, 3.38, 12.27], [4.06, 4.42, 13.05], [4.34, 1.72, 13.72], [6.59, 2.64, 14.59], [6.52, 0.01, 15.01], [4.26, 0.9, 16.1], [6.54, 4.35, 16.54], [4.25, 5.21, 17.56], [4.24, 2.64, 18.03], [6.5, 3.48, 19.05], [6.5, 0.91, 19.54], [4.23, 1.76, 20.52], [6.47, 5.21, 20.98], [9.36, 3.31, 2.6], [9.41, 5.9, 3.08], [11.66, 5.06, 4.11], [9.38, 1.62, 4.56], [11.64, 0.77, 5.57], [11.64, 3.35, 6.05], [9.37, 2.51, 7.07], [9.36, 5.08, 7.54], [11.62, 4.24, 8.53], [9.36, 0.78, 9.0], [9.35, 5.89, 10.09], [11.63, 2.51, 10.42], [9.12, 1.61, 11.36], [10.62, 3.4, 12.33], [8.66, 4.44, 13.05], [8.89, 1.76, 13.73], [11.19, 2.66, 14.6], [11.08, 0.06, 15.06], [8.8, 0.91, 16.1], [11.08, 4.34, 16.56], [8.79, 5.21, 17.56], [8.79, 2.64, 18.04], [11.05, 3.48, 19.06], [11.05, 0.91, 19.54], [8.77, 1.76, 20.52], [11.01, 5.21, 20.98], [0.18, 4.31, 12.34]], "top_of_the_easiest_route_A": [[0.14, 4.98, 0.59], [4.12, 0.9, 22.95], [4.68, 4.98, 0.59], [8.66, 0.9, 22.95], [9.22, 4.98, 0.59], [13.2, 0.9, 22.95], [0.85, 2.56, 0.21], [2.73, 1.5, 1.09], [2.54, 4.21, 1.71], [1.9, 0.11, 22.13], [-0.33, 3.46, 22.42], [2.28, 4.47, 23.36], [5.39, 2.56, 0.21], [7.27, 1.5, 1.09], [7.08, 4.21, 1.71], [6.44, 0.11, 22.13], [4.22, 3.46, 22.42], [6.82, 4.47, 23.36], [9.93, 2.56, 0.21], [11.82, 1.5, 1.09], [11.62, 4.21, 1.71], [10.98, 0.11, 22.13], [8.76, 3.46, 22.42], [11.36, 4.47, 23.36], [0.4, 0.75, 2.1], [2.6, 2.47, 3.57], [0.34, 4.19, 5.05], [-1.92, 5.92, 6.54], [2.6, 1.62, 8.01], [0.31, 3.4, 9.44], [-1.83, 5.12, 10.98], [2.11, 0.92, 12.72], [1.88, 5.24, 14.13], [-0.32, 3.5, 15.58], [1.93, 1.78, 17.09], [4.2, 0.07, 18.54], [-0.34, 4.35, 20.04], [1.96, 2.64, 21.51], [4.94, 0.75, 2.11], [7.14, 2.47, 3.56], [4.88, 4.19, 5.06], [2.62, 5.91, 6.54], [7.16, 1.64, 8.02], [4.9, 3.39, 9.51], [2.71, 5.2, 10.97], [6.63, 0.98, 12.57], [6.42, 5.21, 14.1], [4.21, 3.49, 15.58], [6.47, 1.79, 17.07], [8.74, 0.07, 18.54], [4.2, 4.35, 20.04], [6.5, 2.64, 21.5], [9.48, 0.75, 2.11], [11.68, 2.47, 3.57], [9.43, 4.19, 5.06], [7.15, 5.9, 6.5], [11.7, 1.66, 8.03], [9.4, 3.36, 9.51], [7.22, 5.1, 10.97], [11.14, 0.96, 12.66], [10.99, 5.2, 14.11], [8.76, 3.49, 15.58], [11.01, 1.79, 17.08], [13.28, 0.07, 18.53], [8.74, 4.35, 20.04], [11.05, 2.64, 21.5], [0.3, 3.31, 2.6], [0.35, 5.89, 3.08], [2.62, 5.05, 4.11], [0.34, 1.62, 4.54], [2.61, 0.78, 5.59], [2.61, 3.35, 6.07], [0.36, 2.52, 7.04], [0.36, 5.09, 7.53], [2.62, 4.16, 8.63], [0.25, 0.68, 8.82], [0.36, 5.9, 10.09], [0.89, 1.52, 10.79], [-0.4, 4.42, 13.09], [-0.26, 1.78, 13.52], [1.95, 2.64, 14.63], [1.93, 0.06, 15.11], [-0.34, 0.95, 16.06], [1.94, 4.36, 16.56], [-0.34, 5.21, 17.56], [-0.34, 2.64, 18.04], [1.93, 3.48, 19.07], [1.93, 0.91, 19.55], [-0.33, 1.76, 20.52], [1.91, 5.22, 20.98], [4.83, 3.31, 2.6], [4.89, 5.9, 3.08], [7.16, 5.05, 4.09], [4.87, 1.62, 4.56], [7.15, 0.76, 5.56], [7.15, 3.34, 6.04], [4.87, 2.5, 7.07], [4.85, 5.07, 7.56], [7.14, 4.19, 8.51], [4.88, 0.82, 9.0], [4.92, 5.94, 10.17], [7.14, 2.53, 10.4], [4.25, 1.62, 11.26], [5.85, 3.38, 12.14], [4.08, 4.47, 13.14], [4.29, 1.74, 13.69], [6.51, 2.67, 14.59], [6.46, 0.08, 15.07], [4.2, 0.92, 16.1], [6.48, 4.36, 16.55], [4.2, 5.21, 17.57], [4.2, 2.64, 18.05], [6.47, 3.49, 19.06], [6.47, 0.91, 19.54], [4.21, 1.76, 20.52], [6.45, 5.22, 20.98], [9.38, 3.31, 2.6], [9.43, 5.9, 3.08], [11.7, 5.06, 4.11], [9.42, 1.62, 4.56], [11.69, 0.77, 5.57], [11.7, 3.35, 6.05], [9.43, 2.5, 7.06], [9.43, 5.07, 7.54], [11.7, 4.23, 8.55], [9.46, 0.76, 8.97], [9.49, 5.86, 10.09], [11.9, 2.46, 10.53], [9.07, 1.55, 11.33], [10.52, 3.39, 12.17], [8.62, 4.43, 13.1], [8.79, 1.75, 13.7], [11.07, 2.65, 14.6], [11.02, 0.09, 15.1], [8.74, 0.92, 16.11], [11.02, 4.35, 16.55], [8.74, 5.21, 17.57], [8.74, 2.64, 18.05], [11.01, 3.49, 19.07], [11.02, 0.91, 19.55], [8.75, 1.76, 20.52], [10.99, 5.22, 20.98], [1.54, 3.37, 12.08]]}, "run_times": ["search for forms and paths on the learned potential PET-MAD (143 atoms): 1,553 s on 16 vCPUs (Intel Xeon).", "r²SCAN relaxations of forms, paths and saddles in the DFT code, 13 runs (143 atoms): 12 to 191 s each on one H100.", "force constants on the learned potential PET-MAD, from which DFT's optimiser starts, 11 runs (143 atoms): 41 to 297 s each on 8 vCPUs (AMD EPYC, Intel Xeon).", "search for forms and paths on the learned potential PET-MAD, 13 runs (80 to 143 atoms): 2 to 372 s each on 8 vCPUs (AMD EPYC, Intel Xeon).", "r²SCAN single point, with a search for lower electronic states, in the DFT code, 17 runs (143 to 432 atoms): 22 to 55 s each on one H100.", "PBEsol stresses of the perfect crystal, for its lattice, in the DFT code (3 atoms): 22 s on 16 vCPUs (AMD EPYC).", "PBEsol single point, with a search for lower electronic states, in the DFT code, 7 runs (143 to 432 atoms): 16 to 29 s each on one H100.", "RPBE stresses of the perfect crystal, for its lattice, in the DFT code (3 atoms): 25 s on 16 vCPUs (AMD EPYC).", "RPBE single point, with a search for lower electronic states, in the DFT code, 8 runs (143 to 432 atoms): 17 to 31 s each on one H100.", "PBEsol single point, with a search for lower electronic states, in the DFT code (144 atoms): 18 s on one H200.", "r²SCAN relaxations of forms, paths and saddles in the DFT code, 4 runs (80 atoms): 148 to 315 s each on 8 vCPUs (AMD EPYC 9755).", "r²SCAN single point, with a search for lower electronic states, in the DFT code, 7 runs (80 to 81 atoms): 243 to 365 s each on 8 vCPUs (AMD EPYC, AMD EPYC 9755).", "PBEsol single point, with a search for lower electronic states, in the DFT code, 5 runs (80 to 81 atoms): 87 to 186 s each on 8 vCPUs (AMD EPYC, AMD EPYC 9755).", "RPBE single point, with a search for lower electronic states, in the DFT code, 5 runs (80 to 81 atoms): 119 to 172 s each on 8 vCPUs (AMD EPYC, AMD EPYC 9755).", "r²SCAN relaxation (80 atoms): 72 s on 8 vCPUs (AMD EPYC 9755).", "r²SCAN relaxation (431 atoms): 14 s on one H100."]}